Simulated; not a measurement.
{"formula": "K3Ac(BO3)2", "space_group": "P-3m1", "property": "Bader charges", "method": {"name": "r²SCAN, with Bader's analysis of the density", "program": "our DFT code", "known_error": "In our tests on over 100 crystals, our DFT code's and VASP's mean charges of an element differed by 0.01 e in the median, and by about 0.3 e at most, in perchlorates, where our DFT code's match a calculation with all the electrons."}, "notes": ["A Bader charge is not an oxidation state: in a salt it's usually smaller, and in an alloy it also counts how the atoms share the space.", "Our own script averages the atoms' charges, and gives any maximum of the density on a bond between two like atoms of a non-metal or metalloid to those atoms.", "The values leave out spin–orbit coupling.", "The remaining notes are on the crystal's structure and ground state.", "The gap in r²SCAN is typically 20 to 30% too narrow, by our tests."], "structure": {"cell": {"a": 5.698, "c": 7.009}, "sites": [["K", "1a", 0, 0, 0], ["K", "2d", "1/3", "2/3", 0.2043], ["Ac", "1b", 0, 0, 0.5], ["B", "2d", "1/3", "2/3", 0.7285], ["O", "6i", 0.1932, 0.8068, 0.7299]], "relaxed_in": "r²SCAN", "starting_structure": "a calculated one from the Alexandria database"}, "values": {"mean_charges_e": {"K": 0.85, "Ac": 2.32, "B": 2.39, "O": -1.61}, "mean_basin_volumes_Å3": {"K": 20.2, "Ac": 22.5, "B": 1.8, "O": 18.4}}, "ground_state": {"method": "r²SCAN", "program": "our DFT code", "energy_above_hull_meV_per_atom": 0, "magnetic_order": "none"}, "run_times": {"this_property": ["Our DFT code, r²SCAN single point with Bader charges (12 atoms, 243 k-points): 34 s on 4 vCPUs (Intel Xeon)."]}}